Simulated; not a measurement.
{"formula": "Mg5CdO6", "space_group": "C2/m", "property": "surface energy and band edges", "of": {"face": "(1 1 1)", "termination": "Mg2O, with O at 0.09 Å beneath it as cut"}, "method": {"name": "r²SCAN on a slab, with HSE06 for the band edges that are marked so", "program": "dft", "known_error": "In our tests on ten faces, ionisation energies were on average 0.4 eV off in HSE06 and 0.8 in r²SCAN, and up to 1.1 and 1.7 too low (MgO), and seven faces' affinities 0.3 and 0.4 eV off on average, and up to 0.9 and 1.2; the surface energy is untested."}, "notes": ["The band edges are the crystal's own, and leave out the face's states in the gap.", "The cut breaks 24.0 Mg–O (2.05 to 2.18 Å) and 4.8 Cd–O (2.26 Å) bonds per nm², for the two new faces together.", "The slab is bare and stoichiometric. A learned potential (PET-OMat) chose its cut and starting positions, from which r²SCAN relaxed it, with its middle held. A reconstruction may have been missed.", "The remaining notes are on the crystal's structure and ground state.", "The gap in r²SCAN is typically 20 to 30% too narrow, by our tests."], "structure": {"cell": {"a": 5.284, "b": 9.145, "c": 5.275, "beta": 109.63}, "sites": [["Mg", "2a", 0, 0, 0], ["Mg", "4g", 0, 0.3331, 0], ["Mg", "4h", 0, 0.1675, 0.5], ["Cd", "2d", 0, 0.5, 0.5], ["O", "4i", 0.2371, 0, 0.7657], ["O", "8j", 0.2373, 0.1761, 0.2434]], "relaxed_in": "r²SCAN", "starting_structure": "a calculated one from the Alexandria database", "slab": {"atoms": 72, "thickness_A": 17.3, "surface_cell": {"a": 5.28, "b": 8.07, "gamma": 77.5}}}, "values": {"surface_energy_J_per_m2": 1.56, "ionisation_energy_eV": 4.99, "electron_affinity_eV": 1.33, "ionisation_energy_hse06_eV": 5.6, "electron_affinity_hse06_eV": 1.05, "gap_at_face_eV": 2.7, "empty_surface_states_below_conduction_bottom_eV": 0.96, "tensile_surface_stress_averaged_over_directions_N_per_m": 1.7, "outer_atoms_move_out_from_slab_middle_A": {"Mg": -0.14, "O": 0.02}}, "ground_state": {"method": "r²SCAN", "program": "dft", "energy_above_hull_meV_per_atom": 55, "magnetic_order": "none"}, "run_times": {"this_property": ["The learned potential PET-OMat, first guess at the structure, which DFT may not use (12 atoms): 8 s on 4 vCPUs (AMD EPYC).", "The learned potential PET-OMat, screening and relaxations of candidate slabs, 3 runs (at most 128 atoms): from 49 s (1 face) to 5.0 min (17 faces) on 16 vCPUs (AMD EPYC), summing to 7.6 min.", "r²SCAN relaxation in a fixed cell, 2 runs (60 atoms, 6 k-points, cell with vacuum, 4 steps): 49 to 71 s each on 4 vCPUs (Intel Xeon 6975P-C).", "r²SCAN relaxation in a fixed cell, 4 runs (cell with vacuum): from 15 s (48 atoms, 8 k-points, 5 steps) to 47 s (96 atoms, 6 k-points, 4 steps) on 16 vCPUs, summing to 1.9 min.", "r²SCAN single point, 6 runs: from 7 s (12 atoms, 144 k-points) to 48 s (60 atoms, 9 k-points, cell with vacuum) on 4 vCPUs, summing to 2.6 min.", "r²SCAN single point, 6 runs (cell with vacuum): from 10 s (60 atoms, 4 k-points) to 60 s (96 atoms, 9 k-points) on 16 vCPUs (Intel Xeon), summing to 3.2 min.", "r²SCAN single point with band energies, 3 runs (cell with vacuum): from 29 s (72 atoms, 12 k-points, bands at 29 k-points) to 83 s (96 atoms, 12 k-points, bands at 14 k-points) on 16 vCPUs, summing to 2.9 min.", "r²SCAN single point with band energies, 2 runs (12 atoms, bands at 1 k-point): 4 s (36 k-points) and 8 s (4×4×4 k-mesh) on 4 vCPUs.", "HSE06 single point with band energies (12 atoms, 36 k-points, bands at 1 k-point): 8 s on 16 vCPUs (Intel Xeon).", "HSE06 single point, 3 runs (cell with vacuum): from 73 s (60 atoms, 4 k-points) to 1.7 min (48 atoms, 6 k-points) on 16 vCPUs, summing to 4.3 min.", "Together these used 5.7 vCPU-hours.", "These runs were for 3 cuts of its faces together."]}}